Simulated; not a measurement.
{"material": "Rh(001) on TaN-ended Ta₂N(11−21) (ε-Fe₂N structure)", "family": "metal films on ceramics with which they would react", "design": {"metal": "Rh(001)", "substrate": "Ta2N(11-21):TaN"}, "interface": "Rh(001) on TaN-ended Ta₂N(11−21) (ε-Fe₂N structure)", "metal_structure": "fcc", "model": "A clean film on a clean face, at 0 K. It is strained to a common cell with at least six of its atoms to a layer, and never to a smaller one or a multiple of that, even where the two lattices match, so it usually meets the face at many different sites. The work of adhesion is the work to part them, or twice the metal's surface energy if that is less. The contact angle follows from it by the Young–Dupré equation.", "method": "r²SCAN+rVV10 with PAW at 450 eV, in the DFT code. The learned potential PET-MAD searched for the face's reconstruction and the film's placing, and DFT relaxed the lowest that it found, with the ceramic's lower half held and the film's outer layers rigid. There is no dipole correction. Each material's crystal and surface energy, and an insulator's band edges, were calculated once beforehand, and aren't among this design's timed runs.", "check_against_measurements": {"summary": "This method failed its check. On 45 pairs that would react, changes in the work of adhesion were 1.3 J/m² from those of liquid drops, mostly read at second hand, where 0.45 was allowed and predicting none gives 0.94. Under half of the large changes had the right sign. The drops' works were divided by 0.78, for temperature. A real drop lies on the products of its reaction, while this film lies on the unreacted crystal. The angle was not scored, and the height and any barrier are unchecked.", "properties": {}}, "warnings": ["This face's ending names its highest atoms, or an ionic crystal's highest cation, which needn't make up its whole outer plane.", "To fit the cell, the film is strained by over 7% in one direction, far more than a thick film would hold. The work to part is that strained film's, while the metal's surface energy, which sets the contact angle and caps the work of adhesion, is the unstrained one."], "work_of_adhesion_J_per_m2": 5.63, "work_to_part_J_per_m2": 5.63, "work_to_part_before_sides_relax_J_per_m2": 6.26, "work_to_part_by_PET_MAD_J_per_m2": 5.07, "given_back_as_sides_relax_J_per_m2": {"film": 0.21, "ceramic": 0.42}, "contact_angle_degrees": 34, "metal_surface_energy_J_per_m2": 3.08, "ceramic_surface_energy_mean_of_both_faces_J_per_m2": 2.89, "first_layer_above_highest_ceramic_atom_angstrom": 1.91, "first_layer_to_nearest_ceramic_atom": {"Rh–Ta": {"least_angstrom": 2.47, "mean_angstrom": 2.59, "film_atoms": 14, "film_atoms_near_the_least": 14, "near_means_within_angstrom": 0.35}, "Rh–N": {"least_angstrom": 2.11, "mean_angstrom": 3.06, "film_atoms": 14, "film_atoms_near_the_least": 4, "near_means_within_angstrom": 0.35}}, "in_the_top_angstrom_of_a_cell_of_the_bare_face": "2 N and 6 Ta", "area_angstrom2": 102.1, "film_principal_strains": [0.0802, -0.0589], "angle_as_laid_between_film_shortest_in_plane_bond_and_face_shortest_repeat_degrees": 32.6, "k_mesh": [4, 2, 1], "crystals": ["Ta₂N is indexed in P-31m, with a = 5.279 Å, c = 4.921 Å, as DFT relaxed it. It started from the Materials Project's entry mp-1079438, which PET-MAD relaxed first."], "structure_relaxed_by_PET_MAD": {"cell_angstrom": [[7.217, 0.0, 0.0], [-2.849, 14.149, 0.0], [0.0, 0.0, 26.784]], "elements": ["Ta", "Ta", "Ta", "Ta", "Ta", "Ta", "N", "N", "Ta", "Ta", "Ta", "Ta", "Ta", "Ta", "N", "N", "N", "N", "Ta", "Ta", "Ta", "Ta", "Ta", "Ta", "N", "N", "Ta", "Ta", "Ta", "Ta", "Ta", "Ta", "N", "N", "N", "N", "Ta", "Ta", "Ta", "Ta", "Ta", "Ta", "N", "N", "Ta", "Ta", "Ta", "Ta", "Ta", "Ta", "N", "N", "N", "N", "Ta", "Ta", "Ta", "Ta", "Ta", "Ta", "N", "N", "Ta", "Ta", "Ta", "Ta", "Ta", "Ta", "N", "N", "N", "N", "Rh", "Rh", "Rh", "Rh", "Rh", "Rh", "Rh", "Rh", "Rh", "Rh", "Rh", "Rh", "Rh", "Rh", "Rh", "Rh", "Rh", "Rh", "Rh", "Rh", "Rh", "Rh", "Rh", "Rh", "Rh", "Rh", "Rh", "Rh", "Rh", "Rh", "Rh", "Rh", "Rh", "Rh", "Rh", "Rh", "Rh", "Rh", "Rh", "Rh", "Rh", "Rh", "Rh", "Rh", "Rh", "Rh", "Rh", "Rh", "Rh", "Rh", "Rh", "Rh", "Rh", "Rh", "Rh", "Rh"], "positions_angstrom": [[2.187, 9.998, 13.602], [3.764, 2.942, 13.56], [0.321, 7.647, 13.581], [1.631, 0.458, 13.565], [4.087, 12.29, 13.582], [5.651, 5.324, 13.582], [-1.036, 12.537, 13.296], [0.492, 5.543, 13.339], [-0.803, 10.457, 13.262], [0.734, 3.406, 13.373], [1.083, 12.848, 13.347], [2.609, 5.733, 13.39], [4.473, 8.061, 13.379], [6.014, 1.103, 13.363], [4.291, 10.204, 13.364], [5.807, 3.257, 13.33], [0.706, 9.271, 12.255], [2.199, 2.158, 12.358], [-1.123, 12.697, 11.219], [0.364, 5.648, 11.24], [4.126, 10.36, 11.192], [5.632, 3.31, 11.187], [2.239, 8.029, 11.288], [3.699, 0.928, 11.335], [4.342, 8.229, 11.171], [5.809, 1.18, 11.156], [3.152, 13.217, 10.966], [4.546, 6.11, 10.96], [-0.782, 8.469, 10.942], [0.704, 1.416, 10.952], [1.184, 10.843, 10.897], [2.63, 3.742, 10.901], [0.757, 7.287, 9.922], [2.202, 0.206, 9.936], [4.59, 11.974, 9.893], [6.041, 4.928, 9.901], [4.183, 8.392, 8.951], [5.608, 1.317, 8.951], [0.828, 13.107, 8.95], [2.253, 6.033, 8.95], [-1.102, 10.75, 8.95], [0.323, 3.676, 8.95], [1.012, 10.988, 8.749], [2.437, 3.913, 8.749], [1.205, 8.873, 8.577], [2.63, 1.798, 8.577], [3.141, 11.264, 8.512], [4.566, 4.19, 8.512], [-2.169, 13.609, 8.568], [-0.744, 6.535, 8.568], [4.808, 9.898, 5.509], [6.233, 2.823, 5.509], [2.747, 7.588, 7.636], [4.171, 0.513, 7.636], [0.828, 11.184, 6.603], [2.252, 4.109, 6.603], [-1.09, 8.774, 6.528], [0.334, 1.699, 6.528], [2.791, 13.482, 6.634], [4.216, 6.408, 6.634], [-2.313, 13.731, 6.272], [-0.888, 6.657, 6.272], [-2.051, 11.605, 6.443], [-0.627, 4.531, 6.443], [-0.195, 13.973, 6.319], [1.23, 6.898, 6.319], [3.169, 9.295, 6.433], [4.594, 2.221, 6.433], [1.272, 12.807, 5.5], [2.696, 5.732, 5.5], [1.003, 9.068, 6.25], [2.428, 1.993, 6.25], [2.057, 11.82, 15.48], [5.669, 11.844, 15.728], [3.665, 13.895, 15.517], [1.73, 15.817, 15.616], [7.361, 13.824, 15.656], [5.28, 15.964, 15.565], [3.386, 17.862, 15.646], [1.295, 20.028, 15.513], [6.926, 17.969, 15.533], [5.079, 19.914, 15.536], [3.103, 21.848, 15.558], [4.141, 9.734, 15.516], [6.711, 22.001, 15.234], [7.543, 9.79, 15.496], [2.208, 9.812, 17.437], [5.788, 9.826, 17.542], [3.827, 11.854, 17.521], [1.928, 13.829, 17.548], [7.51, 11.802, 17.526], [5.462, 13.894, 17.498], [3.528, 15.88, 17.545], [1.541, 17.926, 17.503], [7.101, 15.917, 17.514], [5.159, 17.913, 17.541], [3.231, 19.923, 17.476], [1.225, 21.975, 17.465], [6.81, 19.928, 17.526], [4.947, 21.928, 17.454], [2.027, 11.846, 19.39], [5.635, 11.846, 19.39], [3.682, 13.867, 19.39], [1.728, 15.888, 19.39], [7.29, 13.867, 19.39], [5.337, 15.888, 19.39], [3.383, 17.91, 19.39], [1.43, 19.931, 19.39], [6.992, 17.91, 19.39], [5.038, 19.931, 19.39], [3.085, 21.952, 19.39], [3.98, 9.824, 19.39], [6.693, 21.952, 19.39], [7.589, 9.824, 19.39], [2.176, 9.824, 21.284], [5.784, 9.824, 21.284], [3.831, 11.846, 21.284], [1.878, 13.867, 21.284], [7.44, 11.846, 21.284], [5.486, 13.867, 21.284], [3.533, 15.888, 21.284], [1.579, 17.91, 21.284], [7.141, 15.888, 21.284], [5.188, 17.91, 21.284], [3.234, 19.931, 21.284], [1.281, 21.952, 21.284], [6.842, 19.931, 21.284], [4.889, 21.952, 21.284]]}, "structure_relaxed_by_DFT": {"cell_angstrom": [[7.217, 0.0, 0.0], [-2.849, 14.149, 0.0], [0.0, 0.0, 26.784]], "elements": ["Ta", "Ta", "Ta", "Ta", "Ta", "Ta", "N", "N", "Ta", "Ta", "Ta", "Ta", "Ta", "Ta", "N", "N", "N", "N", "Ta", "Ta", "Ta", "Ta", "Ta", "Ta", "N", "N", "Ta", "Ta", "Ta", "Ta", "Ta", "Ta", "N", "N", "N", "N", "Ta", "Ta", "Ta", "Ta", "Ta", "Ta", "N", "N", "Ta", "Ta", "Ta", "Ta", "Ta", "Ta", "N", "N", "N", "N", "Ta", "Ta", "Ta", "Ta", "Ta", "Ta", "N", "N", "Ta", "Ta", "Ta", "Ta", "Ta", "Ta", "N", "N", "N", "N", "Rh", "Rh", "Rh", "Rh", "Rh", "Rh", "Rh", "Rh", "Rh", "Rh", "Rh", "Rh", "Rh", "Rh", "Rh", "Rh", "Rh", "Rh", "Rh", "Rh", "Rh", "Rh", "Rh", "Rh", "Rh", "Rh", "Rh", "Rh", "Rh", "Rh", "Rh", "Rh", "Rh", "Rh", "Rh", "Rh", "Rh", "Rh", "Rh", "Rh", "Rh", "Rh", "Rh", "Rh", "Rh", "Rh", "Rh", "Rh", "Rh", "Rh", "Rh", "Rh", "Rh", "Rh", "Rh", "Rh"], "positions_angstrom": [[2.178, 9.943, 13.591], [3.768, 2.965, 13.534], [0.31, 7.639, 13.575], [1.569, 0.426, 13.531], [4.023, 12.268, 13.525], [5.646, 5.349, 13.553], [-1.061, 12.494, 13.333], [0.496, 5.522, 13.378], [-0.832, 10.434, 13.285], [0.746, 3.409, 13.318], [1.065, 12.839, 13.302], [2.6, 5.738, 13.365], [4.437, 8.047, 13.33], [5.998, 1.105, 13.347], [4.289, 10.19, 13.343], [5.838, 3.254, 13.371], [0.69, 9.254, 12.23], [2.192, 2.138, 12.341], [-1.127, 12.711, 11.215], [0.374, 5.648, 11.234], [4.111, 10.371, 11.174], [5.634, 3.33, 11.196], [2.239, 8.015, 11.269], [3.692, 0.944, 11.323], [4.342, 8.244, 11.154], [5.797, 1.196, 11.156], [3.144, 13.225, 10.935], [4.543, 6.102, 10.929], [-0.787, 8.466, 10.938], [0.688, 1.421, 10.94], [1.207, 10.83, 10.91], [2.658, 3.735, 10.894], [0.738, 7.286, 9.918], [2.187, 0.209, 9.939], [4.605, 12.001, 9.882], [6.061, 4.947, 9.899], [4.183, 8.392, 8.951], [5.608, 1.317, 8.951], [0.828, 13.107, 8.95], [2.253, 6.033, 8.95], [-1.102, 10.75, 8.95], [0.323, 3.676, 8.95], [1.012, 10.988, 8.749], [2.437, 3.913, 8.749], [1.205, 8.873, 8.577], [2.63, 1.798, 8.577], [3.141, 11.264, 8.512], [4.566, 4.19, 8.512], [-2.169, 13.609, 8.568], [-0.744, 6.535, 8.568], [4.808, 9.898, 5.509], [6.233, 2.823, 5.509], [2.747, 7.588, 7.636], [4.171, 0.513, 7.636], [0.828, 11.184, 6.603], [2.252, 4.109, 6.603], [-1.09, 8.774, 6.528], [0.334, 1.699, 6.528], [2.791, 13.482, 6.634], [4.216, 6.408, 6.634], [-2.313, 13.731, 6.272], [-0.888, 6.657, 6.272], [-2.051, 11.605, 6.443], [-0.627, 4.531, 6.443], [-0.195, 13.973, 6.319], [1.23, 6.898, 6.319], [3.169, 9.295, 6.433], [4.594, 2.221, 6.433], [1.272, 12.807, 5.5], [2.696, 5.732, 5.5], [1.003, 9.068, 6.25], [2.428, 1.993, 6.25], [2.046, 11.747, 15.464], [5.615, 11.867, 15.644], [3.554, 13.883, 15.468], [1.58, 15.819, 15.6], [7.426, 13.695, 15.59], [5.328, 15.847, 15.558], [3.37, 17.676, 15.492], [1.257, 19.972, 15.496], [6.87, 17.917, 15.522], [5.007, 19.821, 15.477], [3.064, 21.8, 15.514], [4.128, 9.722, 15.446], [6.682, 21.946, 15.229], [7.527, 9.744, 15.484], [2.181, 9.76, 17.41], [5.747, 9.776, 17.483], [3.813, 11.801, 17.47], [1.883, 13.792, 17.515], [7.466, 11.752, 17.481], [5.427, 13.859, 17.433], [3.484, 15.835, 17.476], [1.518, 17.88, 17.44], [7.06, 15.869, 17.499], [5.088, 17.893, 17.47], [3.188, 19.898, 17.424], [1.199, 21.915, 17.425], [6.766, 19.884, 17.476], [4.895, 21.885, 17.422], [1.988, 11.8, 19.329], [5.596, 11.8, 19.329], [3.643, 13.821, 19.329], [1.69, 15.842, 19.329], [7.251, 13.821, 19.329], [5.298, 15.842, 19.329], [3.344, 17.864, 19.329], [1.391, 19.885, 19.329], [6.953, 17.864, 19.329], [4.999, 19.885, 19.329], [3.046, 21.906, 19.329], [3.941, 9.778, 19.329], [6.654, 21.906, 19.329], [7.55, 9.778, 19.329], [2.137, 9.778, 21.223], [5.746, 9.778, 21.223], [3.792, 11.8, 21.223], [1.839, 13.821, 21.223], [7.4, 11.8, 21.223], [5.447, 13.821, 21.223], [3.494, 15.842, 21.223], [1.54, 17.864, 21.223], [7.102, 15.842, 21.223], [5.149, 17.864, 21.223], [3.195, 19.885, 21.223], [1.242, 21.906, 21.223], [6.804, 19.885, 21.223], [4.85, 21.906, 21.223]]}, "notes_on_the_results": {"warnings": ["By PET-MAD's energies of known phases, these two would react, by 0.36 eV an atom. This is their contact before any new phase has grown."]}, "run_times": ["search of a film's placings with PET-MAD (128 atoms): 79 s on 16 vCPUs (AMD EPYC).", "r²SCAN+rVV10 relaxation of a slab, 5 runs (56 to 128 atoms): 37 to 981 s each on 16 vCPUs (Intel Xeon)."]}